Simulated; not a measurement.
{"step": "Al(N(CH3)2)2Cl* → Al(N(CH3)2)Cl* + N(CH3)2*", "face": "RuAl(110)", "about": "Part of a network of reactions for the thermal atomic layer deposition of RuAl on itself. The slab was cut from the crystal at rev-vdW-DF2's lattice (a = 2.993 Å), and is 6.3 Å thick, with its lowest 50% of atoms held and Al and Ru outermost. In rev-vdW-DF2 its surface energy is 42% above that of the lowest face that was tried, (100), at chemical potentials midway between those of the film's equilibria with its two neighbouring solids. In rev-vdW-DF2's tests of this slab with Cl, CO and an adatom, a finer k-mesh than the energies' moved an energy of adsorption by up to 0.007 eV (0.4%), a wider cell (where the site was the same) by 0.01 eV (0.6%), and more held layers by 0.05 eV (2.7%), where the percentages are of those energies' mean size. The clean slab has no moment in rev-vdW-DF2, but r²SCAN+rVV10 has a magnetic state that is 1 meV an atom lower, which isn't used.", "method": "Plane-wave PAW DFT in our DFT code. rev-vdW-DF2 made the structures and vibrations, from starts that learned potentials proposed, and r²SCAN+rVV10, optB88-vdW and RPBE are single points on those structures. optB88-vdW is close kin to rev-vdW-DF2, so their agreement shows little, and RPBE has no dispersion, so it binds large fragments too weakly. A star marks what is adsorbed. Each fragment is alone in its cell on a clean face, where a film that grows is crowded and rough. Energies are electronic, with no zero-point energy unless they say so. The slab is Al32Ru32, with its lowest 32 atoms held, in a cell of 1.01 nm² by 25 Å, with a dipole correction. Its k-mesh is 2×2 shifted for structures and 3×3 for energies, which are extrapolated from a Gaussian smearing of 0.2 eV. Each energy had a search for lower electronic states. rev-vdW-DF2's also tested for a magnet, and the other methods have spin only where it found one. Wavenumbers are with the slab held still, so by the reduced mass the stretch of a bond to one of its atoms is too low, by up to about half where that atom is much the lighter. Reactants and products are each at their lowest found, and apart, from runs that aren't among those timed here. Free molecules and solids were relaxed in rev-vdW-DF2 too, in cells and meshes of their own, and each method has one cutoff for them and the slab. Atoms count as bonded within 1.22 times the sum of their covalent radii plus 0.1 Å, and hollows of different stacking aren't told apart.", "search": "The learned potential PET-MAD began 18 scans and 40 guesses with the bonds half made, and refined the lowest, which it also tried at 24 other places. Another learned potential climbed from 32 copies of the lowest tops. DFT tried 4 of the lowest paths, and a lower one may exist. Moves between sites and conformers are taken to be faster than the step. One calculator jumped between all these structures, which is the likely cause of any warning on its trajectory's energy.", "known_errors": ["Against 15 barriers of small molecules on Ru, Rh, Ir and NiAl, derived from measurements (three are those of functionals that match molecular beams, one of them RPBE), the mean absolute error was 0.41 eV (46% of the mean size) in rev-vdW-DF2, 0.50 (55%) in r²SCAN+rVV10, 0.35 (39%) in optB88-vdW and 0.16 (18%) in RPBE. On average rev-vdW-DF2 put the 7 from the gas 0.56 eV (77%) too low, the 5 splittings on the surface 0.29 eV (31%) too low and the 3 recombinations 0.28 eV (22%) too high. In rev-vdW-DF2, 29 differences between them of over 0.2 eV (0.87 on average) were 58% off, and 86% had the right sign. So rev-vdW-DF2 missed our pass mark (0.2 eV and 25%, with differences under 50% off and 85% right in sign). RPBE met it. Trends between faces are barely tested. No measured case had a halogen, a precursor or a large ligand, or was on Mo or a silicide.", "In all 26 whole reactions that were checked against tabulated enthalpies (of metal halides, carbonyls and RuO₄), all four methods put the way from the gaseous precursor to the film too far uphill, by a mean 1.6 to 1.9 eV a molecule (47% to 57% of the mean size). Their spread doesn't show this error, and how it's shared among the steps is unknown.", "A random 162 steps were searched again on PET-MAD alone, about three times as hard and from another seed. In rev-vdW-DF2 its top was over 0.1 eV lower (about 14% of a typical barrier) in 24, and that much higher in 11. Only 10 of the lower ones were converged saddles that lead to the products, and those were at most 0.5 eV lower.", "As a test of the program alone, VASP made r²SCAN+rVV10 single points on the same structures for 1099 steps of smaller fragments without spin. Its barriers differed from our DFT code's by a mean 0.004 eV (0.6% of their mean size), and by at most 0.03."], "outcome": "The top is a saddle that was converged on DFT's forces, with a negative curvature along its mode. DFT relaxations from its two sides gave the structures before and after it. Those could stop at 0.05 eV/Å, so either may be a shelf and no true minimum.", "top_above_the_reactants_eV": {"rev-vdW-DF2": 0.62, "r²SCAN+rVV10": 0.66, "optB88-vdW": 0.66, "RPBE": 0.74, "range": "0.12 eV, 18% of their mean size (0.04 eV without RPBE)"}, "top_above_the_free_molecule_eV": {"rev-vdW-DF2": -2.35, "r²SCAN+rVV10": -2.67, "optB88-vdW": -2.32, "RPBE": -0.4, "range": "2.27 eV, 117% of their mean size (0.35 eV without RPBE)", "signs": "agree"}, "reaction_energy_eV": {"rev-vdW-DF2": 0.39, "r²SCAN+rVV10": 0.46, "optB88-vdW": 0.45, "RPBE": 0.3, "range": "0.16 eV, 40% of their mean size (0.07 eV without RPBE)", "signs": "agree"}, "rates": {"about": "By transition-state theory, at kT/h over the highest in free energy of the top and the two sides, with no tunnelling, diffusion or count of equivalent paths. Where two fragments meet, a constant is per site, and is to be multiplied by both coverages. The adsorbate's atoms vibrate harmonically on a rigid slab, with imaginary modes and those under 50 cm⁻¹ raised to that, which understates the entropy of what is loosely bound.", "°C": [200, 300, 400], "forward": {"rev-vdW-DF2_zero_point_change_to_the_top_eV": -0.05, "rev-vdW-DF2_prefactor_over_the_top_at_300_°C_per_s": "4.0e+12", "log10_rate_constant_per_s": {"rev-vdW-DF2": [6.5, 7.6, 8.4], "r²SCAN+rVV10": [6.1, 7.3, 8.1], "optB88-vdW": [6.0, 7.2, 8.0], "RPBE": [5.3, 6.6, 7.5], "range": [1.2, 1.0, 0.9], "range_without_RPBE": [0.5, 0.4, 0.4]}}, "backward": {"rev-vdW-DF2_zero_point_change_to_the_top_eV": 0.01, "rev-vdW-DF2_prefactor_over_the_top_at_300_°C_per_s": "7.1e+11", "log10_rate_constant_per_s": {"rev-vdW-DF2": [9.3, 9.8, 10.1], "r²SCAN+rVV10": [9.6, 10.0, 10.3], "optB88-vdW": [9.5, 9.9, 10.2], "RPBE": [7.2, 8.0, 8.6], "range": [2.4, 2.0, 1.7], "range_without_RPBE": [0.3, 0.2, 0.2]}}, "from_the_gas": {"about": "Of an ideal gas that is trapped at every collision, and then either leaves or takes this step, on 15 sites a nm².", "collisions_per_site_and_s_at_10_Pa": [6600.0, 6000.0, 5500.0], "log10_chance_per_collision": {"rev-vdW-DF2": [0.0, 0.0, 0.0], "r²SCAN+rVV10": [0.0, 0.0, 0.0], "optB88-vdW": [0.0, 0.0, 0.0], "RPBE": [-3.1, -3.7, -4.2], "range": [3.1, 3.7, 4.2], "range_without_RPBE": [0.0, 0.0, 0.0]}}}, "in_rev-vdW-DF2": {"apart": {"Al(N(CH3)2)2Cl*": "Al to 1 Al and 2 Ru; N to 1 Ru (×2)", "Al(N(CH3)2)Cl*": "Al to 2 Al and 2 Ru; N to 1 Ru", "N(CH3)2*": "H to 1 Ru; N to 1 Al and 1 Ru"}, "along_the_path": {"before": {"eV_against_the_top_on_the_structures_mesh": -0.25, "parting_Al1–N6_Å": 1.93, "bonded": "Al to 1 Al and 2 Ru; N to 1 Al; N to 1 Ru"}, "top": {"eV_against_the_top_on_the_structures_mesh": 0.0, "parting_Al1–N6_Å": 2.46, "bonded": "Al to 1 Al and 2 Ru; N to 1 Al and 1 Ru; N to 1 Ru"}, "after": {"eV_against_the_top_on_the_structures_mesh": -0.19, "parting_Al1–N6_Å": 3.48, "bonded": "Al to 2 Al and 2 Ru; H to 1 Ru; N to 1 Al and 1 Ru; N to 1 Ru"}}, "at_the_top": {"bonds_to_the_slab_Å": {"Al1–Ru(s)": [2.49, 2.74], "Al1–Al(s)": [2.64], "N6–Al(s)": [2.19], "N6–Ru(s)": [2.42], "N15–Ru(s)": [2.22]}, "own_bonds_Å": {"Al1–N6": 2.46, "C2–N6": 1.48, "N6–C7": 1.49, "Al1–N15": 1.93, "C11–N15": 1.47, "N15–C16": 1.48, "Al1–Cl20": 2.16}, "bader_charge_e": -0.04, "bader_charges_e": {"Al1": 2.08, "C2": 0.29, "N6": -1.25, "C7": 0.28, "C11": 0.32, "N15": -1.26, "C16": 0.3, "Cl20": -0.81}, "work_function_eV": {"clean": 4.91, "with_it": 4.53}, "d_band_centre_of_the_bonded_atoms_when_clean_eV": -0.83, "largest_move_of_a_slab_atom_Å": 0.2, "wavenumbers_cm-1": "102i 50 61 76 90 122 154 169 182 201 219 224 243 260 301 311 333 351 368 416 460 479 486 538 850 904 987 1007 1048 1065 1070 1100 1102 1120 1156 1197 1330 1379 1388 1401 1405 1408 1412 1424 1426 1429 1440 1458 2581 2867 2872 2883 2886 2915 2938 2943 2967 2982 2989 3034", "structure_Å": "Al1 0.00 0.00 2.08; C2 3.12 -1.15 2.55; H3 2.94 -0.64 3.52; H4 3.64 -0.38 1.92; H5 3.81 -1.99 2.74; N6 1.85 -1.61 1.94; C7 1.31 -2.65 2.85; H8 1.27 -2.27 3.89; H9 0.29 -2.93 2.56; H10 1.94 -3.55 2.83; C11 1.92 2.09 3.05; H12 1.84 1.89 4.14; H13 2.74 1.48 2.64; H14 2.19 3.15 2.91; N15 0.64 1.79 2.38; C16 -0.38 2.63 3.04; H17 -0.38 2.45 4.13; H18 -0.17 3.70 2.85; H19 -1.39 2.42 2.65; Cl20 -0.94 -0.56 3.94; Al(s) 1.48 -0.69 0.00; Ru(s) 0.69 1.83 0.16; Ru(s) -1.14 -0.72 -0.02; Ru(s) 2.43 -3.03 0.07"}}, "notes": ["No barrier was sought between the gas and its adsorbed state."], "run_times": ["a search for a fragment's poses with the learned potential PET-MAD (84 atoms): 579 s on 16 vCPUs (AMD EPYC).", "a search for a step's saddles with the learned potential PET-MAD (84 atoms): 632 s on 16 vCPUs (Intel Xeon).", "rev-vdW-DF2 search for a saddle and its ends in our DFT code, with the learned potential PET-MAD choosing the steps, 2 runs (84 atoms): 511 to 531 s each on 16 vCPUs (Intel Xeon).", "rev-vdW-DF2 relaxation of a slab in our DFT code (64 atoms): 22 s on 16 vCPUs (AMD EPYC).", "rev-vdW-DF2 single point on a slab in our DFT code, with a search for lower electronic states, 3 runs (64 to 84 atoms): 15 to 615 s each on 16 vCPUs (AMD EPYC, Intel Xeon).", "r²SCAN+rVV10 single point on a slab in our DFT code, with a search for lower electronic states, 2 runs (64 to 84 atoms): 202 to 353 s each on 16 vCPUs (Intel Xeon).", "optB88-vdW single point on a slab in our DFT code, with a search for lower electronic states, 2 runs (64 to 84 atoms): 29 to 45 s each on 16 vCPUs (AMD EPYC).", "RPBE single point on a slab in our DFT code, with a search for lower electronic states, 2 runs (64 to 84 atoms): 24 to 32 s each on 16 vCPUs (AMD EPYC).", "searches for saddles and their ends with a learned potential, and not DFT (84 atoms): 23 s on one shared H100.", "rev-vdW-DF2 force constants of an adsorbate by finite differences in our DFT code, 4 runs (84 atoms): 405 to 783 s each on 16 vCPUs (AMD EPYC, Intel Xeon)."]}